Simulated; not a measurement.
{"formula": "Li2Sc2TiS6", "space_group": "C2/m", "property": "band gap", "method": {"name": "HSE06, without phonons or spin–orbit coupling, but for the values that name the coupling", "program": "dft", "known_error": "In our tests on 150 semiconductors to which it gave 1 to 4 eV, HSE06 missed the measured gap by 0.3 eV on average, and was up to about 1 eV too narrow in ionic ones."}, "notes": ["Coordinates of k are in the reciprocal axes of the conventional cell."], "structure": {"cell": {"a": 6.299, "b": 10.823, "c": 6.431, "beta": 108.58}, "sites": [["Li", "4g", 0, 0.1653, 0], ["Sc", "4h", 0, 0.3334, 0.5], ["Ti", "2c", 0, 0, 0.5], ["S", "4i", 0.2402, 0, 0.2679], ["S", "8j", 0.2354, 0.1608, 0.7335]], "relaxed_in": "r²SCAN", "starting_structure": "a calculated one from the Alexandria database"}, "values": {"band_gap_eV": 1.73, "gap_type": "indirect", "valence_top_at": "Γ", "conduction_bottom_at": "zone-boundary point k = (0, 1, 0)", "least_direct_gap_eV": 2.21, "least_direct_gap_at": "Γ", "band_gap_with_spin_orbit_eV": 1.71}, "ground_state": {"method": "r²SCAN", "program": "dft", "energy_above_hull_meV_per_atom": 24, "band_gap_eV": 1.1, "magnetic_order": "none"}, "notes_on_the_results": {"notes": ["The gap with spin–orbit coupling is HSE06's, less the 0.02 eV that the coupling takes from the gap in r²SCAN on this structure."]}, "run_times": {"this_property": ["HSE06 single point with band energies (11 atoms, 84 k-points, bands at 6 k-points): 25 s on 16 vCPUs (Intel Xeon).", "r²SCAN+SOC single point with band energies (11 atoms, 45 k-points, with a search for the band edges over many further k-points): 17 s on 16 vCPUs (Intel Xeon).", "Together these used 11 vCPU-minutes.", "Of these, the runs added for a study of the band edges with spin–orbit coupling (methods run: r²SCAN+SOC) used 4.5 vCPU-minutes.", "A calculation may also rest on runs that weren't added for it."]}}